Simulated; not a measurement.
{"property": "adsorption energy", "adsorbate": "AlMe3", "adsorbate_name": "trimethylaluminium", "adsorbate_formula": "C3H9Al", "surface": "bare rutile SnO₂(110)", "series": ["Adsorption of the methylaluminium chlorides on bare rutile SnO₂(110), changing the number of Cl", "Adsorption of compounds of Al on bare rutile SnO₂(110), changing the ligands", "Adsorption of the compounds MMe3 on bare rutile SnO₂(110), changing the central atom M", "Adsorption of AlMe3 on bare oxides, changing the oxide", "Adsorption of AlMe3 on the bare (110) faces of rutile oxides, changing the metal", "Adsorption of AlMe3 on rutile SnO₂(110), changing how the surface is ended"], "definition": "The energy of the slab with one adsorbate, less those of the relaxed clean slab and the free adsorbate, so that a negative one means binding. It has no zero-point, thermal or spin–orbit term.", "method": "Plane-wave PAW DFT, with a dipole correction and Gaussian smearing of 0.01 eV, extrapolated to none. r²SCAN+rVV10 relaxed the slabs at a cutoff of 570 eV with the Γ point. rev-vdW-DF2, RPBE-D3, HSE06-D3 and ωB97M-V are self-consistent single points on those structures, at 510 eV (570 for ωB97M-V). D3 is the dftd3 library's, with zero damping for RPBE and Becke–Johnson damping for HSE06. The free adsorbate is in a box, at Γ, relaxed from a conformer that the learned potential OrbMol chose. The DFT code's cutoffs are the middle of a smooth edge, and its single points have its search for lower electronic states. The slab's runs have no spin, and that with the adsorbate was tested for a magnetic state.", "slab": "The slab was cut from the bulk crystal, with 4 trilayers, of which the lowest 2 are held. Its back is bare and relaxed. Its cell has 96 O and 48 Sn, and one adsorbate on one side, which is 0.78 per nm².", "search": "The learned potential PET-MAD with D3 and another learned potential proposed poses from 240 starts and 48 further moves. DFT took a few steps in 15 trials, and went on to relax 9. The search was for the whole molecule, and didn't look for its reactions, whose products may lie much lower. Whichever whole structure was lowest was relaxed further, with a tolerance of 0.005 eV/Å, and 1 that then reacted was dropped, with any similar ones. Starts were put in contact, so a barrier may lie between the gas and a structure here.", "known_errors": "Against 25 measured energies of small molecules on bare MgO, TiO₂ and ZnO, r²SCAN+rVV10 passed our check. It missed them by 0.12 eV on average (20% of their mean), always binding too strongly, and changes between like cases by 0.08 eV (23%). The other methods' errors in the energies were 9% in rev-vdW-DF2, 17% in RPBE-D3, 24% in HSE06-D3 and 19% in ωB97M-V. None of those adsorbates had Al, so this case counts as unchecked. In 76 adsorptions of molecules on silicon and, less often, its oxide and nitride, mostly weak ones, the mean differences from our values corrected to CCSD(T) were 8% (0.05 eV) for r²SCAN+rVV10, 10% for rev-vdW-DF2, 12% for ωB97M-V, 15% for RPBE-D3 and 17% for HSE06-D3. In 70 random cases, two searches that were at least as thorough as this one differed by over 0.05 eV in five (by up to 1.2 eV, or about 50%), and in a sixth only one of them found a minimum with the molecule whole. So a lower structure is missed in a few per cent or more. In 25 cases, 1.3 to 2 times the area moved the energy by 0.02 eV on average (1%), and 0.19 at most. In 27 cases on nine crystalline faces, a slab half as thick again moved it by 0.01 eV on average (1%) and 0.08 at most, but on rutile TiO₂(110) the thickness moved it by up to 0.3 eV (12%).", "notes": ["Binding on this face changes with the number of layers. On the bare slab, split water is bound about 0.1 eV (6%) more weakly than with five or six.", "The energies count from a single molecule, but its vapour can be largely dimers or larger clusters, from which it would bind less strongly."], "doubts": ["Some of these results are doubtful; see the notes after them."], "adsorption_energy_eV": {"r²SCAN+rVV10": -1.3, "rev-vdW-DF2": -1.0, "RPBE-D3": -0.87, "HSE06-D3": -1.33, "ωB97M-V": -1.34}, "agreement": "The 5 functionals agree on the sign. They span 0.47 eV, or 36% of r²SCAN+rVV10's value.", "the_same_from_half_of_Al2Me6_eV": {"r²SCAN+rVV10": -0.74, "rev-vdW-DF2": -0.55, "RPBE-D3": -0.46, "HSE06-D3": -0.81, "ωB97M-V": -0.85}, "lower_product_from_another_start": {"about": "So in r²SCAN+rVV10 the whole adsorbate is at best metastable. The barrier to this wasn't calculated and may be high, and other products may lie lower.", "mesh": "This state may have a partly filled band, so it and the clean slab also had single points with a Γ-centred 3×3 mesh. Those raise its energy in r²SCAN+rVV10 by 0.89 eV (19% of the first value), and give the values here. A rise from filling a band belongs to this coverage, and would be smaller for a more dilute adsorbate.", "binding": "It is split into CH3Al (bonded to the surface's O) and C2H6 (with no bond to the surface). Within the adsorbate 2 Al–C bonds opened and 1 C–C bond formed.", "energy_from_the_same_zero_eV": {"r²SCAN+rVV10": -3.92, "rev-vdW-DF2": -4.29, "RPBE-D3": -3.96, "HSE06-D3": null, "ωB97M-V": null}, "why_null": {"HSE06-D3": "It was run only on the first mesh, which is too coarse for this state.", "ωB97M-V": "This state may have a partly filled band, which a hybrid with full exchange at long range doesn't suit."}, "the_same_on_the_first_mesh_which_is_too_coarse_eV": {"r²SCAN+rVV10": -4.82, "rev-vdW-DF2": -5.18, "RPBE-D3": -4.84, "HSE06-D3": -4.72, "ωB97M-V": null}}, "in_r²SCAN+rVV10": {"geometry": {"about": "A bond here is a distance within 0.4 Å of the sum of two covalent radii, or 0.3 Å with H, and a partial one within about 0.7 Å.", "binding": "Its C is near enough to the surface's Sn for a long or partial bond.", "bonds_to_the_surface": {"adsorbate C (which had bonds to 1 Al and 3 H) to surface Sn (which had bonds to 5 O)": {"ang": [2.75], "bond_index_ICOBI": [0.16]}}, "height_of_its_lowest_C_over_the_outermost_O_ang": 1.24, "its_most_changed_bonds_free_and_adsorbed_ang": {"Al–C": [[1.953, 1.935], [1.953, 1.969], [1.953, 1.966]], "C–H": [[1.092, 1.103], [1.095, 1.103], [1.095, 1.103], [1.095, 1.103]]}, "largest_move_in_the_slab_but_for_H_ang": {"O": 0.09}, "shortest_distance_to_its_periodic_images_ang": 8.04}, "parts_of_the_energy_eV": {"straining_the_slab": 0.16, "straining_the_adsorbate": 0.33, "joining_the_two_in_those_shapes": -1.79}, "rVV10's_term_within_the_whole_eV": -0.41, "bader_charges_e": {"net_on_the_adsorbate's_atoms": 0.21, "at_its_closest_bonds_before_and_after": {"adsorbate C (which had bonds to 1 Al and 3 H)": [-0.75, -0.81], "surface Sn (which had bonds to 5 O)": [2.53, 2.53]}}, "dipole_of_the_free_adsorbate_debye": 0.0, "shift_of_the_vacuum_level_on_adsorption_eV": -1.11, "structure": {"about": "In Å, from the slab's nearest atom, with z along the outward normal.", "cell_ang": [[11.709, 0.0, 0.0], [4.018, 10.997, 0.0], [0.0, 0.0, 34.0]], "adsorbate": ["Al -1.34 -0.90 3.94", "C -2.62 -1.82 2.77", "H -3.05 -0.97 2.22", "H -3.44 -2.41 3.18", "H -1.95 -2.51 2.22", "C -0.04 -0.02 2.75", "H -0.70 0.67 2.21", "H 0.37 -0.89 2.21", "H 0.80 0.56 3.15", "C -1.32 -0.84 5.87", "H -1.39 0.19 6.23", "H -2.14 -1.41 6.32", "H -0.38 -1.24 6.27"], "nearest_atoms_of_the_slab": ["Sn 0.00 0.00 0.00", "Sn -2.65 -1.85 0.00", "O -1.90 2.67 1.51", "O -4.51 0.85 1.51", "O 1.86 -2.70 1.51", "O -0.75 -4.53 1.51", "O -0.61 -1.96 0.14", "O -2.05 0.10 0.14", "O -4.69 -1.75 0.18", "O 0.61 1.96 0.17", "O -3.26 -3.81 0.18", "O 2.05 -0.10 0.18", "Sn -3.24 1.81 0.31", "Sn 0.59 -3.67 0.31", "Sn -0.62 3.65 0.34", "Sn -5.87 -0.02 0.34", "Sn -2.03 -5.50 0.34", "Sn 3.22 -1.83 0.34"]}}, "orbital_levels_from_the_vacuum_eV": {"about": "A thin slab's edges differ from a thick crystal's, and may be those of either face. An empty level within 1.2 eV of the vacuum is left out.", "r²SCAN+rVV10": {"clean_slab_over_the_whole_zone": {"highest_filled": -7.83, "lowest_empty": -6.4}, "free_adsorbate": {"highest_filled": -6.51}, "with_the_adsorbate_on_the_mesh": {"highest_filled": -6.75, "lowest_empty": -5.26, "shares_of_those_on_the_adsorbate": [0.0, 0.01]}}, "HSE06": {"clean_slab_over_the_whole_zone": {"highest_filled": -8.64, "lowest_empty": -6.22}, "free_adsorbate": {"highest_filled": -7.15}, "with_the_adsorbate_on_the_mesh": {"highest_filled": -7.59, "lowest_empty": -5.11, "shares_of_those_on_the_adsorbate": [0.0, 0.01]}}}, "notes_on_the_results": {"doubts": ["In the product from another start the highest filled level lies on the slab, and in HSE06 is 1.8 eV above that of the clean one, when both are counted from the vacuum on the slab's far side. That is close to the clean one's gap on the relaxations' mesh (2.4 eV), given that a transfer of charge also shifts the bands. So electrons have probably gone into the slab's conduction band. That energy may then depend more than usual on the coverage and the functional, and a self-trapped state, which could be lower, wasn't searched for."]}, "runs_below": "They are those on the slab with its adsorbate, and any that ran out of memory. The references' had like inputs, and are left out with their warnings. The first steps were stopped after six on purpose, which the DFT code can call a failure.", "run_times": ["relaxations with a learned potential, and not DFT (157 atoms): 49 s on one shared H100.", "search for poses with the learned potential PET-MAD-S 1.6.0 and D3 (157 atoms): 2,420 s on 16 vCPUs (AMD EPYC).", "r²SCAN+rVV10 first steps from several poses in the DFT code, 4 runs (157 atoms): 300 to 763 s each on 8 vCPUs (AMD EPYC).", "r²SCAN+rVV10 relaxation, 11 runs (157 atoms): 71 to 666 s each on 8 vCPUs (AMD EPYC).", "run in the DFT code that needed more memory, 5 runs: 50 to 617 s each on 8 vCPUs (AMD EPYC).", "r²SCAN+rVV10 single point, 4 runs (157 atoms): 116 to 627 s each on 16 vCPUs (AMD EPYC, Intel Xeon).", "rev-vdW-DF2 and RPBE single points, 2 runs (157 atoms): 58 to 97 s each on 8 vCPUs (AMD EPYC).", "HSE06 single point (157 atoms): 652 s on 8 vCPUs (AMD EPYC).", "ωB97M-V single point (157 atoms): 1,465 s on 16 vCPUs (Intel Xeon).", "HSE06 single point (157 atoms): 17 s on one H200.", "ωB97M-V single point (157 atoms): 34 s on one H200.", "rev-vdW-DF2 single point (157 atoms): 135 s on 16 vCPUs (AMD EPYC).", "RPBE single point (157 atoms): 125 s on 16 vCPUs (AMD EPYC)."]}